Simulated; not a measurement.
{"formula": "CsOH·3H2O", "space_group": "P2_1/c", "property": "electric field gradients and quadrupole couplings", "method": {"name": "r²SCAN+rVV10", "program": "dft", "known_error": "In our tests on 74 crystals, 83 quadrupole couplings of various elements lay typically 10% from the measured ones, and within 25% four times in five, though small ones can be far off."}, "notes": ["The gradients are for atoms at rest. Vzz is the tensor's principal value of largest size. A coupling is the size of eQVzz/h, for the isotope's tabulated quadrupole moment Q (Stone, IAEA, INDC(NDS)-0833, 2021). A site's number counts its element's sites in the structure's order.", "Our tests had no ²H. Where water or a CH₃, NH₃ or NH₄ group turns, a measured coupling is an average, and can be far smaller.", "The remaining notes are on the crystal's structure and ground state.", "The gap in r²SCAN+rVV10 is typically 20 to 30% too narrow, by our tests."], "caution": "Some of these results are doubtful; see the notes after them.", "values": {"sites": {"Cs": {"Vzz_1e21_V_per_m2": 5.44, "asymmetry": 0.45, "isotope": "133Cs", "quadrupole_coupling_size_MHz": 0.451, "highest_NQR_line_MHz": 0.095}, "O1": {"Vzz_1e21_V_per_m2": -11.7, "asymmetry": 0.91, "Vzz_axis": "at 90° to the line to its nearest atom, an H", "isotope": "17O", "quadrupole_coupling_size_MHz": 7.26, "highest_NQR_line_MHz": 1.95}, "O2": {"Vzz_1e21_V_per_m2": -11.5, "asymmetry": 0.94, "Vzz_axis": "at 88° to the line to its nearest atom, an H", "isotope": "17O", "quadrupole_coupling_size_MHz": 7.14, "highest_NQR_line_MHz": 1.91}, "O3": {"Vzz_1e21_V_per_m2": 9.87, "asymmetry": 0.1, "Vzz_axis": "towards a neighbouring H", "isotope": "17O", "quadrupole_coupling_size_MHz": 6.11, "highest_NQR_line_MHz": 1.83}, "O4": {"Vzz_1e21_V_per_m2": -9.44, "asymmetry": 0.88, "Vzz_axis": "at 89° to the line to its nearest atom, an H", "isotope": "17O", "quadrupole_coupling_size_MHz": 5.84, "highest_NQR_line_MHz": 1.58}, "H1": {"Vzz_1e21_V_per_m2": 2.93, "asymmetry": 0.12, "isotope": "2H", "quadrupole_coupling_size_MHz": 0.202, "highest_NQR_line_MHz": 0.158}, "H2": {"Vzz_1e21_V_per_m2": 2.99, "asymmetry": 0.13, "isotope": "2H", "quadrupole_coupling_size_MHz": 0.207, "highest_NQR_line_MHz": 0.162}, "H3": {"Vzz_1e21_V_per_m2": 3.66, "asymmetry": 0.01, "isotope": "2H", "quadrupole_coupling_size_MHz": 0.253, "highest_NQR_line_MHz": 0.19}, "H4": {"Vzz_1e21_V_per_m2": 3.12, "asymmetry": 0.11, "isotope": "2H", "quadrupole_coupling_size_MHz": 0.216, "highest_NQR_line_MHz": 0.168}, "H5": {"Vzz_1e21_V_per_m2": 3.08, "asymmetry": 0.12, "isotope": "2H", "quadrupole_coupling_size_MHz": 0.213, "highest_NQR_line_MHz": 0.166}, "H6": {"Vzz_1e21_V_per_m2": 2.19, "asymmetry": 0.15, "isotope": "2H", "quadrupole_coupling_size_MHz": 0.151, "highest_NQR_line_MHz": 0.119}, "H7": {"Vzz_1e21_V_per_m2": 2.05, "asymmetry": 0.14, "isotope": "2H", "quadrupole_coupling_size_MHz": 0.142, "highest_NQR_line_MHz": 0.111}}}, "structure": {"cell": {"a": 8.597, "b": 5.923, "c": 12.125, "beta": 127.78}, "sites": [["Cs", "4e", 0.1822, 0.1578, 0.2428], ["O", "4e", 0.002, 0.7067, 0.0973], ["O", "4e", 0.2696, 0.6281, 0.4361], ["O", "4e", 0.3042, 0.5345, 0.111], ["O", "4e", 0.4957, 0.1831, 0.1369], ["H", "4e", 0.1129, 0.1207, 0.4807], ["H", "4e", 0.1152, 0.6448, 0.1048], ["H", "4e", 0.3013, 0.6491, 0.0518], ["H", "4e", 0.3419, 0.5129, 0.5102], ["H", "4e", 0.3532, 0.6577, 0.4073], ["H", "4e", 0.4294, 0.6295, 0.263], ["H", "4e", 0.4235, 0.1724, 0.6268]], "relaxed_in": "r²SCAN+rVV10", "starting_structure": "a measured one from the Crystallography Open Database"}, "ground_state": {"method": "r²SCAN+rVV10", "program": "dft", "energy_above_hull_meV_per_atom": 0, "magnetic_order": "none"}, "notes_on_the_results": {"notes": ["By Löwdin's projections, O1's p orbital along the axis of Vzz holds 1.89 electrons, and the two across it 1.57 each on average; O2's p orbital along the axis of Vzz holds 1.88 electrons, and the two across it 1.58 each on average; O3's p orbital along the axis of Vzz holds 1.52 electrons, and the two across it 1.77 each on average. These counts move charge from anions to cations, so they compare only between sites with like neighbours, and to about 0.03 electron. In our tests such counts followed large changes of a gradient, but not always those of about 10%.", "Where the asymmetry is near 1, Vzz's sign and axis say little.", "The remaining notes are on the crystal's structure and ground state.", "Its volume ends 6% smaller than in the measured structure from which it began. The calculation leaves out thermal and zero-point expansion."]}, "run_times": {"this_property": ["r²SCAN+rVV10 single point with electric field gradients (48 atoms, 80 k-points): 13 s on 16 vCPUs (AMD EPYC).", "r²SCAN+rVV10 single point (48 atoms, 80 k-points): 25 s on 16 vCPUs (AMD EPYC).", "Together these used 10 vCPU-minutes."]}}